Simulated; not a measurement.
{"series": "Permittivity and gap: perovskite GdScO₃, as a (hkl) film at 0% biaxial strain", "what_changes": "the film's plane", "about": "These values are gathered from the members' own records, and the series may have further members that aren't given here. A pair of members is compared in the methods that have both. The methods disagree on it if two put it in opposite orders, each by more than any stated margin, and it's otherwise too close to tell if one is within that margin. Signs are counted likewise. A percentage is null where the mean size is within the margin. Agreement between methods doesn't show that they're right.", "quantities": [{"quantity": "1000 over the static permittivity normal to the film", "methods_and_checks": ["DFT in VASP at 0 K, in small ordered cells, from structures that the learned potential PET-MAD proposed. Each functional has its own relaxations. A ferroelectric cell's permittivity is that of one frozen domain. So a dopant or strain that makes it more polar can lower it here, and yet raise it at room temperature, by bringing the Curie point nearer. No such permittivity has a check against measurements. Of the checks against measurements that bear on such cells, r²SCAN+rVV10 passed 2 and missed 1, as the members' records say."], "members": [{"member": "(001)", "note": "Its own record lists a doubt.", "r²SCAN+rVV10": 42.9, "PBEsol": 41.0, "LDA": 43.3}, {"member": "(110)", "r²SCAN+rVV10": 37.1, "PBEsol": 35.4, "LDA": 38.6}, {"member": "(111)", "note": "Its own record lists a doubt.", "r²SCAN+rVV10": 38.5, "PBEsol": 36.5, "LDA": 40.1}], "agreement": {"margin": 0.5, "all methods": {"on_each_member's_sign": {"agree": 3, "disagree": 0}, "on_each_pair's_order": {"agree": 3, "disagree": 0}}, "PBEsol against r²SCAN+rVV10": {"on_each_member's_sign": {"agree": 3, "disagree": 0}, "on_each_pair's_order": {"agree": 3, "disagree": 0}, "mean_difference": -1.87, "mean_absolute_difference_as_percent_of_the_mean_size": 4.7, "mean_absolute_difference_in_changes_between_members_as_percent_of_their_mean_size": 5.2}, "LDA against r²SCAN+rVV10": {"on_each_member's_sign": {"agree": 3, "disagree": 0}, "on_each_pair's_order": {"agree": 3, "disagree": 0}, "mean_difference": 1.17, "mean_absolute_difference_as_percent_of_the_mean_size": 3.0, "mean_absolute_difference_in_changes_between_members_as_percent_of_their_mean_size": 20.7}}}, {"quantity": "1000 over the mean static permittivity", "methods_and_checks": ["DFT in VASP at 0 K, in small ordered cells, from structures that the learned potential PET-MAD proposed. Each functional has its own relaxations. A ferroelectric cell's permittivity is that of one frozen domain. So a dopant or strain that makes it more polar can lower it here, and yet raise it at room temperature, by bringing the Curie point nearer. No such permittivity has a check against measurements. Of the checks against measurements that bear on such cells, r²SCAN+rVV10 passed 2 and missed 1, as the members' records say."], "members": [{"member": "(001)", "note": "Its own record lists a doubt.", "r²SCAN+rVV10": 40.9, "PBEsol": 39.0, "LDA": 41.8}, {"member": "(110)", "r²SCAN+rVV10": 39.5, "PBEsol": 37.9, "LDA": 40.8}, {"member": "(111)", "note": "Its own record lists a doubt.", "r²SCAN+rVV10": 36.0, "PBEsol": 34.0, "LDA": 37.3}], "agreement": {"margin": 0.5, "all methods": {"on_each_member's_sign": {"agree": 3, "disagree": 0}, "on_each_pair's_order": {"agree": 3, "disagree": 0}}, "PBEsol against r²SCAN+rVV10": {"on_each_member's_sign": {"agree": 3, "disagree": 0}, "on_each_pair's_order": {"agree": 3, "disagree": 0}, "mean_difference": -1.83, "mean_absolute_difference_as_percent_of_the_mean_size": 4.7, "mean_absolute_difference_in_changes_between_members_as_percent_of_their_mean_size": 8.2}, "LDA against r²SCAN+rVV10": {"on_each_member's_sign": {"agree": 3, "disagree": 0}, "on_each_pair's_order": {"agree": 3, "disagree": 0}, "mean_difference": 1.17, "mean_absolute_difference_as_percent_of_the_mean_size": 3.0, "mean_absolute_difference_in_changes_between_members_as_percent_of_their_mean_size": 8.2}}}, {"quantity": "the permittivity between fields of ±1 MV/cm normal to the film", "methods_and_checks": ["DFT in VASP at 0 K, in small ordered cells, from structures that the learned potential PET-MAD proposed. Each functional has its own relaxations. For such cells it has no check against measurements."], "members": [{"member": "(001)", "note": "Its own record lists a doubt.", "r²SCAN+rVV10": 23.3, "PBEsol": 24.4, "LDA": 23.0}, {"member": "(110)", "r²SCAN+rVV10": 26.9, "PBEsol": 28.2, "LDA": 25.9}, {"member": "(111)", "note": "Its own record lists a doubt.", "r²SCAN+rVV10": 25.9, "PBEsol": 27.3, "LDA": 24.9}], "agreement": {"margin": 0.8, "all methods": {"on_each_member's_sign": {"agree": 3, "disagree": 0}, "on_each_pair's_order": {"agree": 3, "disagree": 0}}, "PBEsol against r²SCAN+rVV10": {"on_each_member's_sign": {"agree": 3, "disagree": 0}, "on_each_pair's_order": {"agree": 3, "disagree": 0}, "mean_difference": 1.27, "mean_absolute_difference_as_percent_of_the_mean_size": 5.0, "mean_absolute_difference_in_changes_between_members_as_percent_of_their_mean_size": 8.3}, "LDA against r²SCAN+rVV10": {"on_each_member's_sign": {"agree": 3, "disagree": 0}, "on_each_pair's_order": {"agree": 3, "disagree": 0}, "mean_difference": -0.767, "mean_absolute_difference_as_percent_of_the_mean_size": 3.0, "mean_absolute_difference_in_changes_between_members_as_percent_of_their_mean_size": 19.4}}}, {"quantity": "the gap, in eV", "methods_and_checks": ["DFT in VASP at 0 K, in small ordered cells, from structures that the learned potential PET-MAD proposed. Each functional has its own relaxations, but for the hybrids and any G₀W₀, which are on the r²SCAN+rVV10 structures. Of the checks against measurements that bear on such cells, HSE06 passed 1 and missed none, as the members' records say."], "members": [{"member": "(001)", "note": "Its own record lists a doubt.", "r²SCAN+rVV10": 5.05, "PBEsol": 4.48, "LDA": 4.48, "HSE06": 6.33, "dielectric-dependent hybrid": 6.63}, {"member": "(110)", "r²SCAN+rVV10": 4.98, "PBEsol": 4.42, "LDA": 4.4, "HSE06": 6.25, "dielectric-dependent hybrid": 6.55}, {"member": "(111)", "note": "Its own record lists a doubt.", "r²SCAN+rVV10": 4.87, "PBEsol": 4.31, "LDA": 4.3, "HSE06": 6.13, "dielectric-dependent hybrid": 6.43}], "agreement": {"margin": 0.02, "all methods": {"on_each_member's_sign": {"agree": 3, "disagree": 0}, "on_each_pair's_order": {"agree": 3, "disagree": 0}}, "PBEsol against r²SCAN+rVV10": {"on_each_member's_sign": {"agree": 3, "disagree": 0}, "on_each_pair's_order": {"agree": 3, "disagree": 0}, "mean_difference": -0.563, "mean_absolute_difference_as_percent_of_the_mean_size": 11.3, "mean_absolute_difference_in_changes_between_members_as_percent_of_their_mean_size": 5.6}, "LDA against r²SCAN+rVV10": {"on_each_member's_sign": {"agree": 3, "disagree": 0}, "on_each_pair's_order": {"agree": 3, "disagree": 0}, "mean_difference": -0.573, "mean_absolute_difference_as_percent_of_the_mean_size": 11.5, "mean_absolute_difference_in_changes_between_members_as_percent_of_their_mean_size": 5.6}, "HSE06 against r²SCAN+rVV10": {"on_each_member's_sign": {"agree": 3, "disagree": 0}, "on_each_pair's_order": {"agree": 3, "disagree": 0}, "mean_difference": 1.27, "mean_absolute_difference_as_percent_of_the_mean_size": 25.6, "mean_absolute_difference_in_changes_between_members_as_percent_of_their_mean_size": 11.1}, "dielectric-dependent hybrid against r²SCAN+rVV10": {"on_each_member's_sign": {"agree": 3, "disagree": 0}, "on_each_pair's_order": {"agree": 3, "disagree": 0}, "mean_difference": 1.57, "mean_absolute_difference_as_percent_of_the_mean_size": 31.6, "mean_absolute_difference_in_changes_between_members_as_percent_of_their_mean_size": 11.1}}}]}